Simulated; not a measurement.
{"formula": "NiCuAl", "space_group": "Pnma", "property": "optical response and colour of a metal", "method": {"name": "r²SCAN", "program": "dft", "known_error": "In our tests on 21 metals, its reflectance near 633 nm missed the measured one by 4 percentage points in the median, but by 19 to 28 in copper, TiN and AuAl₂, and in an earlier test by 38 in VN."}, "notes": ["The spectrum is that of independent particles, without local fields or spin–orbit coupling. The free electrons' damping isn't calculated, but taken as 0.1 eV. The transitions between bands are smeared by 0.1 eV, and their lifetimes, which would smooth peaks and dips, are left out.", "A reflectance is a flat surface's at normal incidence, and the colour is that of its mirror reflection in daylight. They and ε are means over polarisations. The film is free-standing and has that mean ε, and the sunlight is AM1.5G. The sphere is far smaller than the wavelength, and a value for a range is a mean over photon energy.", "r²SCAN puts the filled d bands of Cu too high, so any transitions from them begin too low, in a true metal by some tenths of an eV.", "The lowest plasmon is taken as the first energy at which ε₁ rises through zero with an ε₂ under 2, or under 5 if that zero is sharp. The strongest peak of energy loss can lie far higher. Over 8 eV ε₁ often grazes zero, so the plasmon can be many eV wide, and another zero could have counted. Its energy hasn't been tested against measurement."], "structure": {"cell": {"a": 4.633, "b": 4.038, "c": 7.535}, "sites": [["Ni", "4c", 0.1501, 0.25, 0.1757], ["Cu", "4c", 0.1526, 0.25, 0.5066], ["Al", "4c", 0.1526, 0.25, 0.8473]], "relaxed_in": "r²SCAN", "starting_structure": "a calculated one from the Alexandria database"}, "values": {"unscreened_plasma_energy_of_free_electrons_eV": 5.79, "least_unscreened_plasma_energy_over_polarisations_eV": 4.7, "polarisation_of_plasmon_and_onset": "along b", "lowest_plasmon_eV": 17.12, "interband_onset_eV": null, "reflectance_percent": {"450 nm": 45, "550 nm": 59, "633 nm": 60, "650 nm": 60}, "permittivity_at_633_nm": {"ε1": -5.7, "ε2": 16}, "interband_ε2": {"0.5 eV": 46, "0.75 eV": 35, "1 eV": 26, "1.25 eV": 28, "1.5 eV": 20, "2 eV": 16, "3 eV": 9.0, "5 eV": 8.3}, "plasmonic_quality_−ε1/ε2_at_633_nm": 0.34, "colour_CIELAB": {"L*": 81, "a*": -3, "b*": 12, "C*": 12}, "sunlight_absorbed_by_an_opaque_piece_percent": 36, "daylight_through_a_10_nm_film_percent": 30, "width_of_hyperbolic_range_eV": 0.0, "absorption_of_a_small_sphere_in_water_um2_per_um3": {"400 to 700 nm": 22, "700 to 1350 nm": 4.8}, "mean_interband_ε2_from_800_to_2500_nm": 30}, "ground_state": {"method": "r²SCAN", "program": "dft", "energy_above_hull_meV_per_atom": 82, "magnetic_order": "none"}, "notes_on_the_results": {"notes": ["The free electrons' plasma energy is 5.79 eV (5.0 along a, 7.3 along b and 4.7 along c). The plasmon is given for light polarised along b, where the crystal conducts best. That polarisation's ε₁ first rises through zero at 3.09 eV, but with an ε₂ of 8.2 that is too damped to count as a plasmon. The lowest zero that is sharp, or has little loss, is the plasmon at 17.12 eV.", "Up to 8 eV, the mean ε₂ of the transitions between bands has a local peak of 11 at 3.7 eV. For light polarised along b, the ε₂ of the transitions between bands is already over 1 at 0.3 eV, the lowest energy that is looked at, so no onset is given. A clear window, in which it stays under 1 just above the plasmon, is looked for only where the plasmon lies under 5 eV.", "At 633 nm, by axis, ε is −0.98 + 16i along a, −9.4 + 11i along b and −6.6 + 22i along c. Depending on the polarisation, it reflects 51% along a, 66% along b and 62% along c, a contrast of 14 points by the unrounded values.", "The absorption of a small sphere of it in water has no strong, clear peak between 0.5 and 5 eV, but rises to 55 μm² per μm³ by 5 eV. The sphere's plasmon needs ε₁ near −3.5 and a small ε₂.", "From 3.67 eV to 5.30 eV, ε₁ is negative for one polarisation and positive for another, and that is the widest of several such stretches. But to count as hyperbolic it has to be larger in size than ε₂ in both, and no such range is 0.05 eV wide. Within that stretch it comes nearest at 4.88 eV, where ε is 0.93 + 9.6i along a, 0.09 + 7.6i along b and −1.2 + 7.7i along c.", "The remaining notes are on the crystal's structure and ground state.", "Another structure of this formula, one from Alexandria in space group Cmcm, lies 44 meV per atom below the crystal."]}, "run_times": {"this_property": ["r²SCAN single point with independent-particle optics (12 atoms, 432 k-points, 216-point k-mesh for the optics, 150 bands, k·p interpolation between the k-points): 3.3 min on 4 vCPUs (Intel Xeon)."]}}